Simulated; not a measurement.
{"fragment": "CH2CCH(CH2)O", "formula": "C4H5O", "face": "Ir(100)", "about": "Part of a network of reactions for the thermal atomic layer deposition of Ir on itself. The slab was cut from the crystal at rev-vdW-DF2's lattice (a = 3.859 Å), and is 7.7 Å thick, with its lowest 60% of atoms held. In rev-vdW-DF2 its surface energy is 22% above that of the lowest face that was tried, (111). In rev-vdW-DF2's tests of this slab with Cl, CO and an adatom, a finer k-mesh than the energies' moved an energy of adsorption by up to 0.009 eV (0.5%), a wider cell (where the site was the same) by 0.02 eV (0.9%), and more held layers by 0.06 eV (3.3%), where the percentages are of those energies' mean size. This face is as it was cut. A real clean Ir(100) takes on a denser, nearly hexagonal top layer, which many adsorbates undo, and which wasn't calculated.", "method": "Plane-wave PAW DFT. rev-vdW-DF2 made the structures and vibrations, from starts that learned potentials proposed, and r²SCAN+rVV10, optB88-vdW and RPBE are single points on those structures. optB88-vdW is close kin to rev-vdW-DF2, so their agreement shows little, and RPBE has no dispersion, so it binds large fragments too weakly. A star marks what is adsorbed. Each fragment is alone in its cell on a clean face, where a film that grows is crowded and rough. Energies are electronic, with no zero-point energy unless they say so. The slab is Ir80, with its lowest 48 atoms held, in a cell of 1.19 nm² by 25 Å, with a dipole correction. Its k-mesh is 2×2 shifted for structures and 3×3 shifted for energies, which are extrapolated from a Gaussian smearing of 0.2 eV. Each energy had a search for lower electronic states. rev-vdW-DF2's also tested for a magnet, and the other methods have spin only where it found one. Free molecules and solids were relaxed in rev-vdW-DF2 too, in cells and meshes of their own, and each method has one cutoff for them and the slab. Atoms count as bonded within 1.22 times the sum of their covalent radii plus 0.1 Å, and hollows of different stacking aren't told apart. Wavenumbers are with the slab held still, so by the reduced mass the stretch of a bond to one of its atoms is too low, by up to about half where that atom is much the lighter.", "search": "The learned potential PET-MAD relaxed 112 starts, which were made by docking it at random sites. It then tried 96 changes to the lowest. Another learned potential relaxed 144 more starts. DFT relaxed 5 of the proposed structures.", "known_errors": ["Against 9 binding energies of H, O and small molecules on Ru, Rh and Ir, derived from measurements, the mean absolute error was 0.33 eV (29% of the mean size) in rev-vdW-DF2, 0.49 (43%) in r²SCAN+rVV10, 0.33 (29%) in optB88-vdW and 0.29 (25%) in RPBE. In rev-vdW-DF2, all of them were too strong. RPBE's error is mostly that of NH₃ and two alkanes, which it binds too weakly or not at all. In rev-vdW-DF2, 7 differences between them of over 0.2 eV (0.61 on average) were 25% off, and 100% had the right sign. So rev-vdW-DF2 missed our pass mark (0.2 eV and 25%, with differences under 50% off and 85% right in sign). Trends between faces are barely tested. No measured case had a halogen, a precursor or a large ligand, or was on Mo or a compound.", "A random 75 early fragments were searched again, about three times as hard and from another seed. In rev-vdW-DF2 that found a state over 0.1 eV lower (3% of a mean formation energy) in 6 of them, by at most 0.8 eV. The larger ones among them had had about 50 to 65 starts on PET-MAD, where later ones have 112."], "first_starts_that_became_something_else_on_PET-MAD": {"CH2CC(CH2)O* + H*": 22, "CH2CCH2CHO*": 5, "CH2CO* + CH2C* + H*": 2, "cyclo[CCH(CH2)OCH2]*": 1, "others": 7}, "formation_energy_eV": {"reaction": "4 CH4(g) + H2O(g) → CH2CCH(CH2)O* + 6.5 H2(g)", "rev-vdW-DF2": 3.16, "r²SCAN+rVV10": 3.41, "optB88-vdW": 3.19, "RPBE": 5.1, "range": "1.94 eV, 52% of their mean size (0.25 eV without RPBE)", "signs": "agree"}, "in_rev-vdW-DF2": {"bonded": "C to 1 Ir (×2); C to 2 Ir; O to 1 Ir", "bonds_to_the_slab_Å": {"C1–Ir(s)": [2.19], "C4–Ir(s)": [2.04, 2.22], "C7–Ir(s)": [2.1], "O10–Ir(s)": [1.94]}, "own_bonds_Å": {"C1–C4": 1.43, "C4–C5": 1.54, "C5–C7": 1.53, "C5–O10": 1.41}, "bader_charge_e": -0.66, "bader_charges_e": {"C1": -0.12, "C4": -0.23, "C5": 0.53, "C7": -0.13, "O10": -0.9}, "work_function_eV": {"clean": 5.81, "with_it": 5.26}, "d_band_centre_of_the_bonded_atoms_when_clean_eV": -2.02, "largest_move_of_a_slab_atom_Å": 0.12, "wavenumbers_cm-1": "146 166 227 265 369 413 445 480 514 532 655 716 724 828 895 925 958 1039 1066 1082 1188 1210 1273 1372 1403 2847 2938 2942 3003 3027", "poses_and_their_eV_above_it_on_the_structures_mesh": [["C to 1 Ir (×2); C to 2 Ir; O to 1 Ir", 0.0], ["C to 1 Ir (×2); C to 2 Ir; O to 2 Ir", 0.14], ["C to 1 Ir (×2); C to 2 Ir; O to 2 Ir", 0.24], ["C to 1 Ir (×2); O to 2 Ir", 0.53]], "structure_Å": "C1 0.00 0.00 2.12; H2 -0.72 -0.30 2.89; H3 0.27 1.06 2.17; C4 0.96 -0.95 1.66; C5 0.99 -2.32 2.38; H6 1.12 -2.13 3.46; C7 -0.31 -3.10 2.13; H8 -0.23 -4.10 2.58; H9 -1.18 -2.58 2.56; O10 2.08 -3.12 1.99; Ir(s) -0.59 -0.61 0.11; Ir(s) 2.21 -0.59 0.09; Ir(s) -0.58 -3.37 0.06; Ir(s) 2.23 -3.39 0.07"}, "run_times": ["a search for a fragment's poses with the learned potential PET-MAD (90 atoms): 700 s on 16 vCPUs (AMD EPYC).", "relaxations with a learned potential, and not DFT (90 atoms): 20 s on one shared H100.", "rev-vdW-DF2 relaxation of a slab, 6 runs (80 to 90 atoms): 58 to 609 s each on 16 vCPUs (AMD EPYC, Intel Xeon).", "rev-vdW-DF2 single point on a slab, with a search for lower electronic states, 3 runs (80 to 90 atoms): 29 to 641 s each on 16 vCPUs (AMD EPYC, Intel Xeon).", "r²SCAN+rVV10 single point on a slab, with a search for lower electronic states, 2 runs (80 to 90 atoms): 193 to 272 s each on 16 vCPUs (AMD EPYC).", "optB88-vdW single point on a slab, with a search for lower electronic states, 2 runs (80 to 90 atoms): 49 to 84 s each on 16 vCPUs (AMD EPYC, Intel Xeon).", "RPBE single point on a slab, with a search for lower electronic states, 2 runs (80 to 90 atoms): 56 to 73 s each on 16 vCPUs (AMD EPYC).", "rev-vdW-DF2 force constants of an adsorbate by finite differences in the DFT code, 2 runs (90 atoms): 691 to 722 s each on 16 vCPUs (AMD EPYC)."]}